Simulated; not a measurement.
{"formula": "Eu3NpO7", "space_group": "P-1", "property": "electric field gradients and quadrupole couplings", "method": {"name": "r²SCAN", "program": "dft", "known_error": "In our tests on 74 crystals, none a known magnet or with a U, 83 quadrupole couplings lay typically 10% from the measured ones, but small ones can be far off, and in four salts with nearly degenerate d orbitals Fe's Mössbauer splittings were mostly 1.6 to 3 times too large."}, "notes": ["The gradients are for atoms at rest. Vzz is the tensor's principal value of largest size. A coupling is the size of eQVzz/h, for the isotope's tabulated quadrupole moment Q (Stone, IAEA, INDC(NDS)-0833, 2021). A site's number counts its element's sites in the structure's order.", "Spin–orbit coupling is left out, which can move the gradients at and beside Eu and Np. In our tests it moved some heavy elements' by next to nothing, and Bi's in Bi₂Se₃ by over half.", "The gradients are those of the magnetic state, whose order, uneven filling of the orbitals or slight distortion can give a site a gradient or an asymmetry that the structure's symmetry forbids. Where it makes a site's atoms differ, the largest is given. An NQR line leaves out the hyperfine field of that order, which would split it.", "The remaining notes are on the crystal's structure and ground state.", "r²SCAN can make the volume of a compound of divalent Eu 5% too small. It also binds trivalent Eu too weakly, by about 0.6 eV for each Eu atom beyond its usual error, in our test against measurement.", "A partly filled 5f shell has several states in r²SCAN, and a calculation can end in one that is up to 0.1 eV per atom above the lowest, with another gap and another ranking of the magnetic orders.", "The ground state's moments on neptunium are the spins alone, without the orbital moments that spin–orbit coupling brings. The real moments on neptunium, and their order, may be quite different, or they may vanish.", "r²SCAN can give a metal moments that are too large, or that the real one lacks, and can choose the wrong order."], "caution": "Some of these results are doubtful; see the notes after them.", "values": {"sites": {"Eu1": {"Vzz_1e21_V_per_m2": null}, "Eu2": {"Vzz_1e21_V_per_m2": null}, "Eu3": {"Vzz_1e21_V_per_m2": null}, "Np1": {"Vzz_1e21_V_per_m2": null}, "Np2": {"Vzz_1e21_V_per_m2": null}, "O1": {"Vzz_1e21_V_per_m2": 2.09, "asymmetry": 0.66, "Vzz_axis": "at 14° to its shortest bond (to Np)", "isotope": "17O", "quadrupole_coupling_size_MHz": 1.29, "highest_NQR_line_MHz": 0.362}, "O2": {"Vzz_1e21_V_per_m2": 1.98, "asymmetry": 0.99, "isotope": "17O", "quadrupole_coupling_size_MHz": 1.22, "highest_NQR_line_MHz": 0.324}, "O3": {"Vzz_1e21_V_per_m2": -1.79, "asymmetry": 0.4, "Vzz_axis": "at 86° to its shortest bond (to Np)", "isotope": "17O", "quadrupole_coupling_size_MHz": 1.11, "highest_NQR_line_MHz": 0.323}, "O4": {"Vzz_1e21_V_per_m2": 2.36, "asymmetry": 0.78, "Vzz_axis": "towards a neighbouring Np", "isotope": "17O", "quadrupole_coupling_size_MHz": 1.46, "highest_NQR_line_MHz": 0.4}, "O5": {"Vzz_1e21_V_per_m2": 2.52, "asymmetry": 0.77, "Vzz_axis": "at 16° to its shortest bond (to Np)", "isotope": "17O", "quadrupole_coupling_size_MHz": 1.56, "highest_NQR_line_MHz": 0.429}, "O6": {"Vzz_1e21_V_per_m2": -0.59, "asymmetry": 0.76, "Vzz_axis": "at 25° to its shortest bond (to Eu)", "isotope": "17O", "quadrupole_coupling_size_MHz": 0.368, "highest_NQR_line_MHz": 0.101}, "O7": {"Vzz_1e21_V_per_m2": -0.79, "asymmetry": 0.92, "Vzz_axis": "at 48° to its shortest bond (to Eu)", "isotope": "17O", "quadrupole_coupling_size_MHz": 0.488, "highest_NQR_line_MHz": 0.131}}}, "structure": {"cell": {"a": 6.592, "b": 6.651, "c": 7.978, "alpha": 89.69, "beta": 72.7, "gamma": 81.81}, "sites": [["Eu", "2i", 0.003, 0.5389, 0.2482], ["Eu", "2i", 0.4656, 0.2772, 0.3803], ["Eu", "2i", 0.4837, 0.2626, 0.8864], ["Np", "1a", 0, 0, 0], ["Np", "1b", 0, 0, 0.5], ["O", "2i", 0.0604, 0.2842, 0.0175], ["O", "2i", 0.0669, 0.29, 0.4536], ["O", "2i", 0.0937, 0.8867, 0.2251], ["O", "2i", 0.3078, 0.9336, 0.4722], ["O", "2i", 0.3281, 0.9368, 0.8795], ["O", "2i", 0.3566, 0.4345, 0.6659], ["O", "2i", 0.3603, 0.4481, 0.1554]], "relaxed_in": "r²SCAN", "starting_structure": "a guess, made by putting other elements into another crystal's structure, and relaxing or resizing it with learned potentials"}, "ground_state": {"method": "r²SCAN", "program": "dft", "energy_above_hull_meV_per_atom": 0, "magnetic_order": "ferrimagnetic"}, "notes_on_the_results": {"notes": ["In 10²¹ V/m², Vzz comes out as −11.0 (asymmetry 0.30) at Eu1, −11.5 (asymmetry 0.55) at Eu2 and +10.2 (asymmetry 0.94) at Eu3. That isn't given as a value, since the f shell isn't half full, and this calculation can't be relied on for which of its orbitals are filled.", "In 10²¹ V/m², Vzz comes out as +56.7 (asymmetry 0.35) at Np1 and +50.6 (asymmetry 0.74) at Np2. That isn't given as a value, since the f shell may be partly filled, and this calculation can't be relied on for which of its orbitals are filled.", "By Löwdin's projections, O1's p orbital along the axis of Vzz holds 1.51 electrons, and the two across it 1.62 each on average; O4's p orbital along the axis of Vzz holds 1.49 electrons, and the two across it 1.61 each on average; O5's p orbital along the axis of Vzz holds 1.53 electrons, and the two across it 1.63 each on average. These counts move charge from anions to cations, so they compare only between sites with like neighbours, and to about 0.03 electron. In our tests an imbalance of under 0.2 electron followed the gradient poorly.", "Where the asymmetry is near 1, Vzz's sign and axis say little.", "The remaining notes are on the crystal's structure and ground state.", "Its Eu has a moment of about 6 μB, which marks it as trivalent, or nearly so. The real trivalent ion has no moment in its ground state, since its orbital moment, which is left out here, cancels its spin. r²SCAN also puts its one empty majority-spin 4f level at or just above the Fermi level, which closes any real gap or makes it far too narrow.", "The ground state's Fermi level lies less than 0.1 eV above a gap of about 0.3 eV, with 2 electrons between them for every 22 atoms. r²SCAN puts europium's filled 4f states too high, which often closes a gap, and then makes its magnetic order unreliable. In that functional the crystal's electrons nearly fill whole bands, so the real one may well be a semiconductor. r²SCAN puts the filled 5f levels of neptunium too high and the empty ones too low, which can close a gap, and then makes its magnetic order unreliable. Such salts are usually insulators, so the real crystal may well have a gap."]}, "run_times": {"this_property": ["r²SCAN single point with electric field gradients, 2 runs (22 atoms, spin-polarised): 13 min (320 k-points) and 14 min (630 k-points) on 16 vCPUs.", "r²SCAN single point (22 atoms, 320 k-points, spin-polarised): 17 min on 16 vCPUs (Intel Xeon).", "Together these used 12 vCPU-hours."]}}